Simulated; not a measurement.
{"title": "H* + H* → H₂(g), at two bonded surface atoms (Ga–H and Bi–H) on GaAs(110)", "sort": "recombinative desorption", "process": "epitaxy on GaAs from the vapour, or its doping, pretreatment or contamination", "equation": "H* + H* → H₂(g)", "surface": "GaAs(110): unreconstructed, and the face of cleavage rather than the usual one of growth. It is clean but for the reacting site. The site is two bonded surface atoms (Ga and Bi), which each bear H. In the equation, * marks a group on the surface.", "series": [{"series": "recombinative desorption, as the site's atoms change (reaction: H* + H* → H₂(g); crystal: GaAs; face: (110); cover of the other sites: none; site: two bonded surface atoms)", "what_changes": "the site's atoms", "here": "at two bonded surface atoms (Ga–H and Bi–H)"}, {"series": "recombinative desorption, as the reaction changes (crystal: GaAs; face: (110); cover of the other sites: none; site: two bonded surface atoms; site's atoms: Ga and Bi)", "what_changes": "the reaction", "here": "H* + H* → H₂(g), at two bonded surface atoms (Ga–H and Bi–H)"}], "method": {"slab": "The slab has 5 atomic layers, and was built at the bulk's r²SCAN+rVV10 lattice constants. Its lowest layer is held, as is the underside's ending of H. The top's reconstruction and cover were chosen, and weren't tested against others. For this record DFT relaxed all but the 24 held atoms of the slab's 74 (BiGa₃₀As₂₉H₁₄), in a periodic cell of 11.98 by 11.30 Å at 90° (1.35 nm²) that is 25 Å high.", "dft": "Plane-wave PAW DFT in our DFT code, with a cutoff of 510 eV (around which the plane waves fade out), a 2×2 mesh of k-points shifted from Γ by 0.5 and 0.5 of a step, Gaussian smearing of 0.02 eV and a dipole correction. Each gas is one molecule in a box, at the same cutoff. Structures were converged on r²SCAN+rVV10's own forces, to 0.03 eV/Å unless a doubt says otherwise, by our optimiser, in which a learned potential only chooses the next point. Each energy is then a single point with a search for lower electronic states, magnetic ones included. The values in HSE06-D3(BJ), rev-vdW-DF2, RPBE and ωB97M-V are such single points on r²SCAN+rVV10's structures, and not those methods' own minima or saddles. RPBE has no dispersion term, so can put a state that dispersion binds, as it does a large adsorbed molecule, far too high.", "search": "Paths were searched with the potential PET-MAD (PET-MAD-S 1.6, learned from r²SCAN without spin), with D3(BJ) added. From 1 choice of reacting atoms it relaxed 95 poses with the bonds half made, tried to climb from 1 of them to saddles, and drove the bonds from 10 other starts, and found 11 paths, repeats included. 2 of the lowest paths were then tried in DFT. The record gives one that runs downhill from the gas if there is one, and otherwise the lowest, preferring those without side reactions. Each saddle has a negative curvature in DFT, and was followed down on both sides. A lower path, or another reaction altogether, may exist.", "zero_point_terms": "They are harmonic, from the vibrations of 8 atoms at and around the reacting bonds, with all the others held. Each is for r²SCAN+rVV10's own states, and needn't suit a method whose value is between others."}, "known_errors": ["This sort of step missed our check against measurements. Against 6 measured barriers to the desorption of H₂ from Si, Ge and diamond, and of HCl and HBr from Ge, with zero-point terms added and the lowest of our mechanisms for each, r²SCAN+rVV10 was off by 0.33 eV on average (15% of their mean size), and too high in 4. On the same structures the error was 0.34 eV (15%) in HSE06-D3(BJ), 0.43 eV (19%) in rev-vdW-DF2, 0.49 eV (21%) in RPBE. Of 8 differences over 0.3 eV between those cases, r²SCAN+rVV10 had the right sign in 8, and was off by 0.63 eV (39%) on average. Most of the references rest on desorption peaks with an assumed prefactor, and are uncertain by about 15%. The largest misses, on diamond, are each for one mechanism. ", "In 94 random steps of this kind, a second search with two to four times the tries found a path more than 0.1 eV lower, or one with no barrier, in 6, where barriers averaged 1.0 eV. Six slower ones hadn't ended, and neither search can find a mechanism that wasn't among its routes.", "On our structures, mostly of non-metals, VASP's single points repeated 133 of r²SCAN+rVV10's barriers to 0.008 eV on average (1% of their mean size), and 159 reaction energies to 0.012 eV (1%). A finer k-mesh moved such values by under 0.01 eV on average (under 1%), and by 0.17 eV at most.", "Energies are electronic ones, extrapolated to no smearing, with no zero-point, thermal or entropy terms and no spin–orbit coupling. They hold for this slab and coverage, and the slab's size wasn't varied for this case."], "reacting_bonds": {"site_and_mechanism": "the two groups join and leave", "bonds_to_form": ["H73–H74"], "bonds_to_break": ["Ga5–H73", "Bi2–H74"]}, "outcome": "One saddle was found on the path.", "values": [{"quantity": "barrier", "definition": "The energy of the saddle less that of the surface before the step.", "eV": {"r²SCAN+rVV10": 0.68, "HSE06-D3(BJ)": 0.75, "rev-vdW-DF2": 0.62, "RPBE": 0.6, "ωB97M-V": 0.95}, "agreement": "The slab's 4 methods with dispersion span 0.33 eV, or 49% of r²SCAN+rVV10's value.", "zero_point_term_to_add_eV": {"r²SCAN+rVV10": -0.04}}, {"quantity": "reverse barrier", "definition": "The energy of the saddle less that of the path's end.", "eV": {"r²SCAN+rVV10": 1.21, "HSE06-D3(BJ)": 1.28, "rev-vdW-DF2": 1.26, "RPBE": 1.31, "ωB97M-V": 1.45}, "agreement": "The slab's 4 methods with dispersion span 0.24 eV, or 20% of r²SCAN+rVV10's value.", "zero_point_term_to_add_eV": {"r²SCAN+rVV10": -0.04}}, {"quantity": "reaction energy", "definition": "The energy of the products apart less that of the surface before the step. It's negative where the step releases energy. The surface after is the lowest of 2 relaxed forms.", "eV": {"r²SCAN+rVV10": -0.46, "HSE06-D3(BJ)": -0.42, "rev-vdW-DF2": -0.6, "RPBE": -0.8, "ωB97M-V": -0.39}, "agreement": "The slab's 4 methods with dispersion agree on the sign, and span 0.21 eV, or 46% of r²SCAN+rVV10's value. RPBE, without dispersion, has the same sign as r²SCAN+rVV10.", "zero_point_term_to_add_eV": {"r²SCAN+rVV10": -0.07}}, {"quantity": "reaction energy before anything leaves", "definition": "The energy of the path's end less that of the surface before the step.", "eV": {"r²SCAN+rVV10": -0.54, "HSE06-D3(BJ)": -0.54, "rev-vdW-DF2": -0.64, "RPBE": -0.71, "ωB97M-V": -0.51}, "agreement": "The slab's 4 methods with dispersion agree on the sign, and span 0.13 eV, or 24% of r²SCAN+rVV10's value. RPBE, without dispersion, has the same sign as r²SCAN+rVV10.", "zero_point_term_to_add_eV": {"r²SCAN+rVV10": 0.0}}, {"quantity": "desorption energy of what leaves", "definition": "The energy of the products apart less that of the path's end. It includes the surface's relaxation afterwards, and no barrier to it was searched for.", "eV": {"r²SCAN+rVV10": 0.07, "HSE06-D3(BJ)": 0.11, "rev-vdW-DF2": 0.04, "RPBE": -0.09, "ωB97M-V": 0.11}, "agreement": "The slab's 4 methods with dispersion agree on the sign, and span 0.07 eV. RPBE, without dispersion, has the opposite sign to r²SCAN+rVV10.", "zero_point_term_to_add_eV": {"r²SCAN+rVV10": -0.07}}], "rate_constants": {"about": "log₁₀ of rates in s⁻¹ over one saddle at one site, by harmonic transition-state theory. Each takes its method's energies, and r²SCAN+rVV10's quantum vibrations of the atoms that the zero-point terms cover, with those under 50 cm⁻¹ raised to that. The spread is that of the methods with dispersion. It isn't the whole error, since tunnelling, other paths, anharmonic motion and the other atoms' entropy are left out. None is given where a barrier is too low for the theory, or from a molecule that the method binds by under 3kT. They haven't been checked against measurements, and aren't rates of growth or etching.", "tables": [{"of": "From the surface before the step over the saddle.", "rates": [{"celsius": 400, "log10_per_second": {"r²SCAN+rVV10": 8.0, "HSE06-D3(BJ)": 7.5, "rev-vdW-DF2": 8.5, "RPBE": 8.6, "ωB97M-V": 6.0}, "spread_in_decades": 2.5}, {"celsius": 550, "log10_per_second": {"r²SCAN+rVV10": 8.9, "HSE06-D3(BJ)": 8.5, "rev-vdW-DF2": 9.3, "RPBE": 9.4, "ωB97M-V": 7.3}, "spread_in_decades": 2.0}, {"celsius": 700, "log10_per_second": {"r²SCAN+rVV10": 9.5, "HSE06-D3(BJ)": 9.2, "rev-vdW-DF2": 9.8, "RPBE": 9.9, "ωB97M-V": 8.1}, "spread_in_decades": 1.7}]}]}, "states": {"about": "All of these are r²SCAN+rVV10's, unless a key names another method. An atom's number is its place in the cell, and a bonded neighbour is any atom within about 1.3 times the sum of the covalent radii, which at a saddle can be a mere contact. Energies count from the surface before the step, with any arriving gas far away. An imaginary wavenumber is from DFT's curvature along a direction that the optimiser's model gave, so its size is a lower limit. Stiff vibrations are the harmonic ones above 1300 cm⁻¹, of the atoms around the reacting bonds alone. A slab's gap and edges are those of the whole thin slab at its k-points, surface states and underside included, so they aren't the material's own. Those points omit Γ, so they can overstate even the slab's gap, and serve only to compare states. Where a molecule has no bound empty level, its LUMO is a state of its box. The dipole is the whole cell's, and is positive where its positive end is on top.", "in_order": [{"state": "the surface before the step", "is": "a minimum", "energy_eV": 0.0, "lengths_Å": {"H73–H74": 4.53, "Ga5–H73": 1.55, "Bi2–H74": 1.79}, "stiff_vibrations_per_cm": [1775, 1955], "bonded_neighbours_Å": {"Bi2": "H74 1.79, Ga4 2.65, Ga14 2.73, Ga5 2.78", "Ga5": "H73 1.55, As3 2.41, As17 2.46, Bi2 2.78", "H73": "Ga5 1.55", "H74": "Bi2 1.79"}, "bader_charges_e": {"Bi2": 0.03, "Ga5": 0.8, "H73": -0.34, "H74": -0.23}, "gap_eV": {"r²SCAN+rVV10": 1.81, "HSE06-D3(BJ)": 2.19}, "band_edges_from_the_vacuum_eV": {"r²SCAN+rVV10": {"highest_filled": -5.45, "lowest_empty": -3.65}, "HSE06-D3(BJ)": {"highest_filled": -5.63, "lowest_empty": -3.44}}, "dipole_e_Å": -0.1}, {"state": "the path's start", "is": "a minimum", "energy_eV": 0.02, "lengths_Å": {"H73–H74": 2.61, "Ga5–H73": 1.55, "Bi2–H74": 1.85}, "other_bonds_since_the_reactants": "Ga5–H74 formed"}, {"state": "the saddle", "is": "a saddle", "energy_eV": 0.68, "lengths_Å": {"H73–H74": 1.23, "Ga5–H73": 1.66, "Bi2–H74": 2.12}, "angles_deg": {"Ga5–H73–H74": 72, "Bi2–H74–H73": 163}, "imaginary_wavenumber_per_cm": 1069, "stiff_vibrations_per_cm": [1381, 1611], "bonded_neighbours_Å": {"Bi2": "H74 2.12, Ga4 2.67, Ga14 2.76, Ga5 2.99", "Ga5": "H73 1.66, H74 1.73, As3 2.38, As17 2.39, Bi2 2.99", "H73": "Ga5 1.66", "H74": "Ga5 1.73, Bi2 2.12"}, "bader_charges_e": {"Bi2": -0.08, "Ga5": 0.73, "H73": -0.27, "H74": -0.11}, "gap_eV": {"r²SCAN+rVV10": 1.81, "HSE06-D3(BJ)": 2.19}, "dipole_e_Å": -0.04}, {"state": "the path's end", "is": "a minimum", "energy_eV": -0.54, "lengths_Å": {"H73–H74": 0.75, "Ga5–H73": 2.77, "Bi2–H74": 3.68}, "stiff_vibrations_per_cm": [4289], "bonded_neighbours_Å": {"Bi2": "Ga4 2.66, Ga5 2.67, Ga14 2.76", "Ga5": "As3 2.40, As17 2.41, Bi2 2.67", "H73": "H74 0.75", "H74": "H73 0.75"}, "bader_charges_e": {"Bi2": -0.17, "Ga5": 0.56, "H73": 0.01, "H74": -0.02}, "gap_eV": {"r²SCAN+rVV10": 1.75, "HSE06-D3(BJ)": 2.13}, "dipole_e_Å": -0.01}, {"state": "the surface after the step", "is": "a minimum", "bonded_neighbours_Å": {"Bi2": "Ga5 2.66, Ga4 2.66, Ga14 2.77", "Ga5": "As3 2.40, As17 2.41, Bi2 2.66"}, "bader_charges_e": {"Bi2": -0.17, "Ga5": 0.53}, "gap_eV": {"r²SCAN+rVV10": 1.74, "HSE06-D3(BJ)": 2.11}, "band_edges_from_the_vacuum_eV": {"r²SCAN+rVV10": {"highest_filled": -5.38, "lowest_empty": -3.64}, "HSE06-D3(BJ)": {"highest_filled": -5.55, "lowest_empty": -3.44}}, "dipole_e_Å": -0.05}, {"state": "the leaving gas", "is": "a molecule of H₂", "lengths_Å": {"H73–H74": 0.74}, "stiff_vibrations_per_cm": [4430], "bonded_neighbours_Å": {"H73": "H74 0.74", "H74": "H73 0.74"}, "bader_charges_e": {"H73": 0.0, "H74": 0.0}, "homo_lumo_gap_eV": {"r²SCAN+rVV10": 10.91, "HSE06-D3(BJ)": 11.49}}]}, "structures": {"about": "Positions in Å of the reacting groups and the atoms that hold them, with the vacuum along +z. The slab is periodic in its plane, so two bonded atoms may be printed a cell apart. The minima and saddles are r²SCAN+rVV10's.", "the path's start": "Bi2 3.91 1.04 15.82; As3 7.97 1.15 15.50; Ga4 1.80 2.38 14.88; Ga5 6.50 3.04 15.33; Ga14 3.96 -0.10 13.31; As17 6.05 4.19 13.23; H73 6.33 3.93 16.58; H74 4.85 2.43 15.05", "the saddle": "Bi2 4.01 1.07 15.86; As3 8.03 1.11 15.51; Ga4 1.89 2.39 14.91; Ga5 6.36 2.74 15.06; Ga14 4.02 -0.03 13.33; As17 5.98 4.18 13.20; H73 6.02 3.65 16.41; H74 5.11 2.85 16.25", "the path's end": "Bi2 3.99 1.08 15.87; As3 8.04 1.15 15.49; Ga4 1.90 2.42 14.89; Ga5 6.09 2.42 14.91; Ga14 3.99 -0.06 13.35; As17 6.00 4.18 13.26; H73 6.56 4.32 16.88; H74 5.97 3.92 17.11"}, "run_times": ["relaxations with the learned potential PET-MAD and D3(BJ) (74 atoms): 25 s on 8 vCPUs (AMD EPYC).", "search for the step's paths with the learned potential PET-MAD and D3(BJ) (74 atoms): 1,337 s on 16 vCPUs (AMD EPYC).", "r²SCAN+rVV10 relaxation in our DFT code, with the learned potential PET-MAD choosing the steps, 3 runs (72 to 74 atoms): 82 to 249 s each on 16 vCPUs (AMD EPYC, Intel Xeon).", "r²SCAN+rVV10 single point in our DFT code, with a search for lower electronic states, 7 runs (72 to 74 atoms): 114 to 746 s each on 16 vCPUs (AMD EPYC, Intel Xeon).", "r²SCAN+rVV10 search for saddles and their ends in our DFT code, with the learned potential PET-MAD choosing the steps (74 atoms): 2,603 s on 16 vCPUs (Intel Xeon).", "r²SCAN+rVV10 relaxation of a molecule in our DFT code, with the learned potential PET-MAD choosing the steps (2 atoms): 19 s on 8 vCPUs (AMD EPYC).", "r²SCAN+rVV10 single point of a molecule in our DFT code, with a search for lower electronic states (2 atoms): 22 s on 8 vCPUs (AMD EPYC).", "rev-vdW-DF2 single point of a molecule in our DFT code, with a search for lower electronic states (2 atoms): 15 s on 8 vCPUs (AMD EPYC).", "RPBE single point of a molecule in our DFT code, with a search for lower electronic states (2 atoms): 7 s on 8 vCPUs (AMD EPYC).", "HSE06-D3(BJ) single point of a molecule in our DFT code, with a search for lower electronic states (2 atoms): 11 s on 8 vCPUs (AMD EPYC).", "ωB97M-V single point of a molecule in our DFT code, with a search for lower electronic states (2 atoms): 44 s on 8 vCPUs (AMD EPYC).", "rev-vdW-DF2 single point in our DFT code, with a search for lower electronic states (74 atoms): 71 s on 16 vCPUs (AMD EPYC).", "RPBE single point in our DFT code, with a search for lower electronic states (74 atoms): 91 s on 16 vCPUs (AMD EPYC).", "HSE06-D3(BJ) single point in our DFT code, with a search for lower electronic states (74 atoms): 20 s on one H100.", "ωB97M-V single point in our DFT code, with a search for lower electronic states (74 atoms): 58 s on one H100.", "rev-vdW-DF2 single points on 3 structures in our DFT code, with a search for lower electronic states (74 atoms): 551 s on 16 vCPUs (Intel Xeon).", "RPBE single points on 3 structures in our DFT code, with a search for lower electronic states (74 atoms): 211 s on 16 vCPUs (AMD EPYC).", "HSE06-D3(BJ) single points on 3 structures in our DFT code, with a search for lower electronic states (74 atoms): 60 s on one H100.", "ωB97M-V single points on 3 structures in our DFT code, with a search for lower electronic states (74 atoms): 158 s on one H100.", "r²SCAN+rVV10 force constants by finite differences in our DFT code, 4 runs (72 to 74 atoms): 529 to 759 s each on 16 vCPUs (AMD EPYC).", "r²SCAN+rVV10 force constants by finite differences in our DFT code (2 atoms): 30 s on 8 vCPUs (AMD EPYC)."]}